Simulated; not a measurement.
{"formula": "ZnGeP2", "space_group": "I-42d", "property": "point defect", "of": {"defect": "P on Zn's site"}, "method": {"name": "DD-RSH-CAM supercell at one k-point, with the atoms held where r²SCAN left them after a search in PBEsol, and corrected for its size", "program": "VASP 6.6.1, with our DFT code for the band gap and the permittivities, and pydefect 0.10.1 for the correction", "known_error": "This sort of defect wasn't checked systematically, but donors' levels deeper than 0.1 eV were 0.4 eV from measured ones on average, and anion vacancies' 0.2 eV."}, "notes": ["Charges from +3 to −3 were calculated, in a supercell of 48 atoms whose images lie 10.1 Å apart. There, at one mean-value k-point, away from Γ, VASP relaxed 24 defect structures with PBEsol, and then, with r²SCAN, the best at each charge that the defect held. A relaxation stops, often at its first step in the second functional, once it is predicted to gain under 4 meV more in the first or 8 meV in the second, and that gain is counted. One that runs out of steps may have up to 50 meV left. The size correction (after Kumagai and Oba) uses a static permittivity of 12.1 to 12.4 by axis.", "Only the nearest neighbours are listed, so longer bonds may be left out.", "The remaining notes are on the crystal's structure and ground state.", "The gap in r²SCAN is typically 20 to 30% too narrow, by our tests."], "caution": "Some of these results are doubtful; see the notes after them.", "values": {"host_band_gap_eV": 1.91, "stable_charges": [3, 2, 1, 0, -1], "transition_levels": [{"charges": "+3/+2", "above_valence_band_eV": 0.19, "below_conduction_band_eV": 1.72}, {"charges": "+2/+1", "above_valence_band_eV": 0.49, "below_conduction_band_eV": 1.42}, {"charges": "+1/0", "above_valence_band_eV": 1.24, "below_conduction_band_eV": 0.67}, {"charges": "0/-1", "above_valence_band_eV": 1.37, "below_conduction_band_eV": 0.53}]}, "structure": {"cell": {"a": 5.447, "c": 10.73}, "sites": [["Zn", "4a", 0, 0, 0], ["Ge", "4b", 0, 0, 0.5], ["P", "8d", 0.2542, 0.25, 0.125]], "relaxed_in": "r²SCAN", "starting_structure": "a measured one from the Crystallography Open Database"}, "ground_state": {"method": "r²SCAN", "program": "our DFT code", "energy_above_hull_meV_per_atom": 0, "magnetic_order": "none"}, "notes_on_the_results": {"notes": ["VASP then ran DD-RSH-CAM on seven of the defect's structures and on the perfect cell, with the atoms held. Those are the states that were stable in r²SCAN or might become so, and the hybrid hasn't tested any other charge. The valence-band top is the perfect cell's highest level, moved by r²SCAN's step from its k-point to the true top, and the gap of 1.9 eV is DD-RSH-CAM's by our DFT code. DD-RSH-CAM's share of exact exchange falls from 100% at short range to 10% at long range, which is the inverse of the crystal's electronic permittivity, and is half way between at 0.4 Å.", "As the Fermi level rises through the gap, the defect's charge goes from +3 to +2, then +1, then 0, then −1. (+3/+2) lies 0.19 eV above the valence-band top and 1.72 eV below the conduction-band bottom. (+2/+1) lies 0.49 eV above the valence-band top and 1.42 eV below the conduction-band bottom. (+1/0) lies 1.24 eV above the valence-band top and 0.67 eV below the conduction-band bottom. (0/−1) lies 1.37 eV above the valence-band top and 0.53 eV below the conduction-band bottom.", "Counting from the valence-band top, the study from r²SCAN's energies, in HSE06's gap of 1.9 eV, has (+3/+2) at 0.11 eV; (+2/+1) at 0.49 eV; (+1/0) at 1.11 eV; (0/−1) at 1.32 eV. That puts (+3/+2) 1.78 eV, (+2/+1) 1.40 eV, (+1/0) 0.78 eV and (0/−1) 0.57 eV below HSE06's conduction-band bottom.", "At a charge of +3, it has 4 P at 2.27 Å, where Zn had 4 P at 2.36 Å. At a charge of +2, with one unpaired electron and 65% of the atoms' spin on three P, it has 4 P at 2.28 to 2.35 Å, where Zn had 4 P at 2.36 Å. At a charge of +1, it has 4 P at 2.30 to 2.36 Å, where Zn had 4 P at 2.36 Å. At a charge of 0, with one unpaired electron and 61% of the atoms' spin on two P, it has 4 P at 2.23 to 2.61 Å, where Zn had 4 P at 2.36 Å, and lies 0.5 Å off the site. At a charge of −1, it has 3 P at 2.20 to 2.36 Å, where Zn had 4 P at 2.36 Å, and lies 0.7 Å off the site.", "That near the valence-band top, and at so high a charge, (+3/+2) may not lie in the gap at all, given the error of the correction for the cell's size.", "The charge 0 is stable by only 0.07 eV, which is within this method's error, so it may not be stable at all.", "The remaining notes are on the crystal's structure and ground state.", "Learned potentials relaxed some other structures of this formula and put them higher, and DFT didn't calculate them, so one may still be lower."]}, "run_times": {"this_property": ["Our DFT code, r²SCAN DFPT permittivity and Born charges with their ground state (8 atoms, 5×5×5 k-mesh, 6×6×6 k-mesh for the field's response in a reduced basis): 2.5 min on 16 vCPUs (Intel Xeon).", "Our DFT code, RPA@r²SCAN dielectric matrix at one q-point with its ground state (8 atoms, 4 k-points, 664 empty bands, 150 eV screening cutoff): 39 s on 16 vCPUs (Intel Xeon).", "Our DFT code, DD-RSH-CAM single point (8 atoms, 5×5×5 k-mesh): 64 s on 16 vCPUs (Intel Xeon).", "Our DFT code, DD-RSH-CAM's screened stand-in single point with band energies (8 atoms, 5×5×5 k-mesh, bands at 3 k-points): 45 s on 16 vCPUs (Intel Xeon).", "Our DFT code, r²SCAN single point (8 atoms, 75 k-points): 3 s on 4 vCPUs (AMD EPYC).", "Our DFT code, HSE06 single point with band energies (8 atoms, 5×5×5 k-mesh, bands at 3 k-points): 34 s on 16 vCPUs (AMD EPYC).", "Our DFT code, r²SCAN single point with band energies (8 atoms, 147 k-points, bands at 4 k-points): 4 s on 4 vCPUs (AMD EPYC).", "Our DFT code, r²SCAN DFPT Γ-point phonons, permittivity and Born charges with their ground state (8 atoms, 5×5×5 k-mesh, 6×6×6 k-mesh for the field's response in a reduced basis): 2.2 min on 16 vCPUs (Intel Xeon).", "pydefect, finite-size charge corrections, 33 runs: 2 to 4 s each on 4 vCPUs, summing to 73 s.", "Its runs, timed or not, include those on the perfect crystal, and the semilocal search for the defect's structures."]}}